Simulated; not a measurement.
{"formula": "K3Na4Hg4", "space_group": "Immm", "property": "optical response and colour of a metal", "method": {"name": "r²SCAN", "program": "dft", "known_error": "In our tests on 21 metals, its reflectance near 633 nm missed the measured one by 4 percentage points in the median, but by 19 to 28 in copper, TiN and AuAl₂, and in an earlier test by 38 in VN."}, "notes": ["The spectrum is that of independent particles, without local fields or spin–orbit coupling. The free electrons' damping isn't calculated, but taken as 0.1 eV. The transitions between bands are smeared by 0.1 eV, and their lifetimes, which would smooth peaks and dips, are left out.", "A reflectance is a flat surface's at normal incidence, and the colour is that of its mirror reflection in daylight. They and ε are means over polarisations. The film is free-standing and has that mean ε, and the sunlight is AM1.5G. The sphere is far smaller than the wavelength, and a value for a range is a mean over photon energy.", "The lowest plasmon is taken as the first energy at which ε₁ rises through zero with an ε₂ under 2, or under 5 if that zero is sharp. The strongest peak of energy loss can lie far higher."], "values": {"unscreened_plasma_energy_of_free_electrons_eV": 2.5, "least_unscreened_plasma_energy_over_polarisations_eV": 1.76, "polarisation_of_plasmon_and_onset": "along b", "lowest_plasmon_eV": 3.55, "interband_onset_eV": null, "width_of_clear_window_above_plasmon_eV": 0.23, "reflectance_percent": {"450 nm": 81, "550 nm": 78, "633 nm": 74, "650 nm": 74}, "permittivity_at_633_nm": {"ε1": -9.6, "ε2": 6.0}, "interband_ε2": {"0.5 eV": 53, "0.75 eV": 32, "1 eV": 25, "1.25 eV": 23, "1.5 eV": 14, "2 eV": 5.5, "3 eV": 0.54, "5 eV": 2.1}, "plasmonic_quality_−ε1/ε2_at_633_nm": 1.6, "colour_CIELAB": {"L*": 90, "a*": 0, "b*": -2, "C*": 2}, "sunlight_absorbed_by_an_opaque_piece_percent": 28, "daylight_through_a_10_nm_film_percent": 61, "width_of_hyperbolic_range_eV": 0.0, "absorption_of_a_small_sphere_in_water_um2_per_um3": {"400 to 700 nm": 98, "700 to 1350 nm": 6.3}, "mean_interband_ε2_from_800_to_2500_nm": 27}, "structure": {"cell": {"a": 5.094, "b": 8.784, "c": 17.12}, "sites": [["K", "2a", 0, 0, 0], ["K", "4j", 0.5, 0, 0.3772], ["Na", "8l", 0, 0.3009, 0.3269], ["Hg", "4h", 0, 0.1674, 0.5], ["Hg", "4i", 0, 0, 0.2196]], "relaxed_in": "r²SCAN", "starting_structure": "a calculated one from the Alexandria database"}, "ground_state": {"method": "r²SCAN", "program": "dft", "energy_above_hull_meV_per_atom": 19, "magnetic_order": "none"}, "notes_on_the_results": {"notes": ["The free electrons' plasma energy is 2.50 eV (2.7 along a, 2.8 along b and 1.8 along c). The plasmon is given for light polarised along b, where the crystal conducts best. With the transitions between bands, the lowest plasmon lies at 3.55 eV, where that polarisation's ε₁ rises through zero and ε₂, with the free electrons' part, is 0.39. By axis, the lowest plasmons are: 3.57 eV along a, 3.55 eV along b and 3.65 eV (a zero at 0.18 eV is too damped) along c.", "Up to 8 eV, the mean ε₂ of the transitions between bands has a local peak of 2.3 at 5.1 eV. For light polarised along b, the ε₂ of the transitions between bands is already over 1 at 0.3 eV, the lowest energy that is looked at, so no onset is given. But it falls under 1 higher up. Counting only energies below 5 eV, it stays there longest from 2.56 eV, and that stretch ends at 3.78 eV. It stays under 1 from the plasmon up to 3.78 eV, which is a clear window of 0.23 eV.", "At 633 nm, depending on the polarisation, it reflects 72% along a, 78% along b and 71% along c, a contrast of 7 points.", "Between 0.5 and 5 eV, a small sphere of it in water absorbs with its most prominent peak at 2.81 eV, where its cross-section for each volume is 314 μm² per μm³ and ε is −3.5 + 0.55i for the polarisation that absorbs most. The sphere's plasmon needs ε₁ near −3.5 and a small ε₂.", "From 4.57 eV to 6.72 eV, ε₁ is negative for one polarisation and positive for another, and that is the widest of several such stretches. But to count as hyperbolic it has to be larger in size than ε₂ in both, and no such range is 0.05 eV wide. Within that stretch it comes nearest at 5.14 eV, where ε is 1.2 + 2.0i along a, −1.1 + 1.9i along b and 1.2 + 2.9i along c."]}, "run_times": {"this_property": ["r²SCAN single point with independent-particle optics (11 atoms, 160 k-points, 80-point k-mesh for the optics, 175 bands, k·p interpolation between the k-points): 3.4 min on 4 vCPUs (Intel Xeon)."]}}